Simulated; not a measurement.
{"formula": "BaBPO5", "space_group": "P3_221", "property": "doping limits", "method": {"name": "r²SCAN supercells of the charged native defects, at one k-point, corrected for their size, and set against HSE06's band edges", "program": "VASP 6.6.1, with our DFT code for the band edges and the permittivity, and pydefect 0.10.1 for the correction", "known_error": "Where two crystals' limits differed by 0.75 eV or more, the one with the lower value had reached the higher measured carrier density in 26 of 26 p-type pairs, mostly against three oxides, and 36 of 47 n-type ones, and in wide gaps the limits can be too hopeful by 0.7 eV or more."}, "notes": ["A limit is the Fermi level at which the first of these native defects costs nothing, and says nothing of whether a dopant dissolves or is shallow.", "The remaining notes are on the crystal's structure and ground state.", "The gap in r²SCAN is typically 20 to 30% too narrow, by our tests."], "caution": "Some of these results are doubtful; see the notes after them.", "values": {"host_band_gap_eV": 7.53, "p_type_limit_above_valence_band_eV": 0.92, "n_type_limit_below_conduction_band_eV": 2.37, "growth_for_these_limits": "the best for each doping", "are_only_lower_bounds": true}, "structure": {"cell": {"a": 7.136, "c": 6.996}, "sites": [["Ba", "3a", 0.3939, 0, "2/3"], ["B", "3a", 0.9069, 0, "2/3"], ["P", "3b", 0.3891, 0, "1/6"], ["O", "3b", 0.9596, 0, "1/6"], ["O", "6c", 0.1391, 0.3216, 0.9633], ["O", "6c", 0.1433, 0.5702, 0.7006]], "relaxed_in": "r²SCAN", "starting_structure": "a measured one from the Crystallography Open Database"}, "ground_state": {"method": "r²SCAN", "program": "our DFT code", "energy_above_hull_meV_per_atom": 0, "magnetic_order": "none"}, "notes_on_the_results": {"notes": ["The limits are from vacancies of Ba, B, P and O; interstitial Ba, B, P and O; the antisites O on Ba, O on B, O on P, Ba on O, B on O, P on O, P on B and B on P. Net charges are in brackets, with any spin. With its electrons paired, each is taken at its usual charges, or, if it has none, at growing charges of both signs, up to one that is too great for it, and beyond 4 only as far as its ions' full charges lead. Unpaired electrons are tried where one of those states has a level for them. A listed state needn't be the defect's stable one anywhere in the gap, and at a high charge may include carriers that the host traps beside it. The supercell has 72 atoms, and its images lie 10.0 Å apart. There, at one mean-value k-point, away from Γ, VASP relaxed 160 defect structures with PBEsol, and then, with r²SCAN, each defect's best at each charge that it held. A relaxation stops, often at its first step in the second functional, once it is predicted to gain under 4 meV more in the first or 8 meV in the second, and that gain is counted. One that runs out of steps may have up to 50 meV left. The size correction (after Kumagai and Oba) uses a static permittivity of 7.8.", "Aligned by the mean electrostatic potential, HSE06's valence-band top lies 0.85 eV below r²SCAN's, and its conduction-band bottom 0.31 eV above r²SCAN's, whose gap is 6.37 eV with the supercell's settings. The chemical potentials are bounded by the crystal's competing phases, calculated in our DFT code with r²SCAN at 0 K, and by O₂ at 1000 K and 1 bar, with free energies from CODATA and the NIST-JANAF tables. Any lower form of its own formula is ignored.", "p-type limit: 0.92 eV, counted from the valence-band top into the gap. With the Fermi level there, the O vacancy (2+) costs nothing. This is in the growth that favours p-type doping most, with chemical potentials, counted from the elements at 0 K, of −6.43 eV for Ba, −4.89 eV for B, −6.43 eV for P and −1.10 eV for O, in equilibrium with O₂ gas at 1000 K and 1 bar, solid Ba₃(PO₄)₂ from the Materials Project and solid BaB₄O₇ from the Materials Project.", "In that growth, with the Fermi level at the valence-band top, the formation energies, in the order in which the donors would pin it, are −1.85 eV for the O vacancy (2+), −1.56 eV for interstitial B (3+), −1.00 eV for P on B (2+), −0.16 eV for Ba on O (4+), 2.02 eV for B on O (3+), 3.95 eV for P on O (5+), 2.99 eV for interstitial P (3+), 3.20 eV for Ba on O (3+, spin 1/2), 2.17 eV for interstitial B (2+, spin 1/2), 5.07 eV for P on O (4+, spin 1/2), 5.32 eV for P on O (3+), 2.24 eV for the O vacancy (+, spin 1/2), 2.76 eV for P on B (+, spin 1/2), 5.54 eV for B on O (2+, spin 1/2), 5.72 eV for interstitial P (2+, spin 1/2), 6.14 eV for Ba on O (2+), 7.74 eV for P on O (2+, spin 1/2), 5.51 eV for O on B (+), 6.96 eV for O on Ba (+, spin 1/2), 7.24 eV for O on P (+, spin 1), 7.57 eV for B on O (+), 9.68 eV for P on O (+) and 11.29 eV for Ba on O (+, spin 1/2). For interstitial Ba (2+), a lower form of Ba on O (2+), a lower form of Ba on O (4+), a lower form of B on O (+), B on O (5+), a lower form of P on O (5+) and P on O (7+) there is only a rough estimate from PBEsol, by which each would pin the Fermi level later. Around the O vacancy (2+), its 2 nearest B (at first 1.44 Å away) move about 0.55 Å outwards.", "n-type limit: 2.37 eV, counted from the conduction-band bottom into the gap. With the Fermi level there, the Ba vacancy (2−) costs nothing. This is in the growth that favours n-type doping most, with chemical potentials, counted from the elements at 0 K, of −3.86 eV for Ba, −1.03 eV for B, 0.00 eV for P and −3.67 eV for O, in equilibrium with elemental P, solid Ba₃(PO₄)₂ from the Materials Project and solid BaB₄O₇ from the Materials Project.", "In that growth, with the Fermi level at the conduction-band bottom, the formation energies, in the order in which the acceptors would pin it, are −4.73 eV for the Ba vacancy (2−), −4.46 eV for B on P (2−), −6.43 eV for the B vacancy (3−), −3.89 eV for interstitial O (2−), −3.24 eV for P on O (3−), −3.13 eV for O on Ba (3−, spin 1/2), −2.02 eV for the B vacancy (2−, spin 1/2), −1.85 eV for B on O (3−), −0.62 eV for P on O (−), −0.96 eV for P on O (2−, spin 1/2), −0.31 eV for B on P (−, spin 1/2), −0.66 eV for O on B (3−), −0.03 eV for B on O (2−, spin 1/2), 1.02 eV for O on P (4−, spin 1/2), 0.89 eV for O on Ba (2−), 0.79 eV for interstitial O (−, spin 1/2), 2.19 eV for O on B (2−, spin 1/2), 3.28 eV for O on P (3−), 6.05 eV for Ba on O (3−, spin 1/2), 2.96 eV for B on O (−), 6.25 eV for O on P (2−, spin 1/2), 6.67 eV for Ba on O (2−), 6.08 eV for O on Ba (−, spin 1/2), 6.81 eV for O on B (−), 7.18 eV for Ba on O (−, spin 1/2) and 11.48 eV for O on P (−). For the P vacancy (5−), O on Ba (4−), O on B (5−), O on P (5−), O on P (7−), a lower form of Ba on O (2−), Ba on O (4−) and P on O (4−) there is only a rough estimate from PBEsol, by which each would pin the Fermi level later. Around the Ba vacancy (2−), its 10 nearest O (at first 2.68 to 2.92 Å away) move by up to 0.2 Å outwards and 0.1 Å inwards.", "HSE06 often falls short in a gap this wide. DD-RSH-CAM, a hybrid whose exact exchange follows the crystal's screening in r²SCAN, puts the band edges 10.0 eV apart, by our DFT code and without spin–orbit coupling. In oxides that is often 0.5 eV or more too wide. With its edges in place of HSE06's, the same defects would give a p-type limit of 2.65 eV and an n-type limit of 3.09 eV. That can't be trusted across so large a difference, but the limits from HSE06 are probably too hopeful.", "Interstitial P (5+), interstitial P (4+), O on Ba (2+), O on B (3+), O on B (2+), O on P (3+), O on P (2+) and the Ba vacancy (−) are left out, since each doesn't hold that charge here, and takes electrons from the valence band or from distant atoms. Whether a defect holds a charge was tested only in PBEsol or r²SCAN, so a state that is left out might be held with the Fermi level between r²SCAN's band edge and HSE06's. A hole or an electron in a wide orbital that is made of a band's own states is taken to move with that band's edge from r²SCAN to HSE06. The formation energies above include that change, which is 0.85 eV for O on Ba (+, spin 1/2)."]}, "run_times": {"this_property": ["Our DFT code, r²SCAN single point (24 atoms, 48 k-points): 18 s on 4 vCPUs (Intel Xeon Platinum 8375C).", "Our DFT code, HSE06 single point (24 atoms, 18 k-points): 37 s on 16 vCPUs (AMD EPYC).", "Our DFT code, r²SCAN single point with band energies (24 atoms, 80 k-points, bands at 4 k-points): 21 s on 4 vCPUs (Intel Xeon 6975P-C).", "Our DFT code, r²SCAN DFPT Γ-point phonons, permittivity and Born charges with their ground state (24 atoms, 48 k-points, further k-points of its own for the field's response): 55 s on 16 vCPUs (AMD EPYC).", "pydefect, finite-size charge corrections, 212 runs: 2 to 6 s each on 4 vCPUs, summing to 8.7 min.", "Our DFT code, r²SCAN DFPT permittivity and Born charges with their ground state (24 atoms, 48 k-points, further k-points of its own for the field's response): 18 s on 16 vCPUs (AMD EPYC).", "Our DFT code, RPA@r²SCAN dielectric matrix at one q-point with its ground state (24 atoms, 9 k-points, 1,287 empty bands, 150 eV screening cutoff): 1.8 min on 16 vCPUs (Intel Xeon).", "Our DFT code, DD-RSH-CAM single point (24 atoms, 18 k-points): 38 s on 16 vCPUs (Intel Xeon 6975P-C).", "Its runs, timed or not, include those on the perfect crystal, and any on an element, but not those behind its hull of competing phases."]}}